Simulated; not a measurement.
{"material": "amorphous SiO₂/largely crystalline HfO₂ with an oxide layer of 75% Sn and 25% W", "family": "dipole layers between amorphous silica and largely crystalline hafnia", "design": {"dopant": "Sn", "codopant": "W", "share": 25}, "added_cations_1e14_per_cm2": {"Sn": 5.44, "W": 1.81}, "method": "Learned potentials made this structure. NEP89 quenched the two films, and PET-MAD relaxed them, and then, with every mass set to 25 u, melted the middle of the stack at 5000 K, held it at 3200 K for 4.5 ps, cooled it to 1400 K in 9 ps and then to 100 K, and relaxed it. r²SCAN at 500 eV (PAW, Γ point, dipole correction) then relaxed it for up to 12 steps, towards 0.12 eV/Å. Atoms tagged 0 stayed where the potentials put them, and those tagged 2 moved as one body. The undoped stacks' and crystalline oxides' values were calculated beforehand in the DFT code, with the same PAW files. A threshold shift is the vacuum step of a blank, which is the same stack with a layer of HfO₂, less this stack's.", "check_against_measurements": "This method missed its check: for six elements, differences between mean shifts were 0.32 V off, where 0.25 was allowed and predicting no change gives 0.44. That supports a large change's direction, and not its size. The other quantities are unchecked. No measured shift was compared for Sn. No measured shift was compared for W.", "limits": "There is no silicon channel, gate metal or fixed charge, and the layer was put at the interface by hand. The potentials have no explicit long-range electrostatics. PET-MAD's energies favour large dipoles more than r²SCAN's do, so it probably exaggerates differences between layers. The slab's free faces can set its gap. The melt's height is fixed by an assumed volume for each oxide, which the added thickness mostly repeats.", "note": "This is one small glass. Its step scatters from glass to glass by 0.6 to 1.2 V, depending on the layer, so only the mean of many is a prediction. A state's shares are as the DFT code divides it among the atoms, and another division would give other shares.", "zero_of_the_shifts": "The blank only adds HfO₂ to HfO₂, which should shift nothing, yet its vacuum step lies 0.26 ± 0.05 V from that of the stack with no layer, for an unknown cause. So the zero of these shifts is unsure by about that much, and those from the blank were mostly more negative than the measured ones. This layer's mean shift is negative from the blank and positive from the stack with no layer, so the calculation doesn't show which way it moves a threshold.", "threshold_shift_of_all_cells_V": {"mean": -0.111, "standard_error": 0.076, "cells": 116, "mean_from_the_stack_with_no_layer": 0.153}, "left_out_of_the_mean_because": "the gap was under 0.2 eV", "r2SCAN": {"vacuum_step_hafnia_less_silica_eV": -3.721, "slab_gap_eV": 0.027, "highest_filled_state_shares": {"O": 0.95, "Si": 0.05, "Hf": 0.0, "W": 0.0, "Sn": 0.0}, "lowest_empty_state_shares": {"O": 0.39, "Si": 0.01, "Hf": 0.04, "W": 0.56, "Sn": 0.0}, "threshold_shift_V": 1.86, "largest_force_left_eV_per_angstrom": 0.089, "dopants": {"Sn": {"effective_coordination_number": 5.29, "oxygen_bond_angstrom": 2.051, "share_of_its_oxygens_on_Si": 0.27, "share_of_its_oxygens_on_Hf": 0.69}, "W": {"effective_coordination_number": 5.01, "oxygen_bond_angstrom": 1.87, "share_of_its_oxygens_on_Si": 0.18, "share_of_its_oxygens_on_Hf": 0.64}}, "Si_O_Si_bridges": 42, "oxygens_on_one_Si": 12, "O_O_bonds": 0}, "structure_from_the_learned_potentials": {"cell_angstrom": [10.5, 10.5, 30.0], "elements": "O O O O Si O Si O O O O O Si O O Si Si Si O Si Si O O O Si O Si O O Si O O O Si O O O O O Si Si O O Si O O O O O Si Si O O O O O O Si Si O Si O O O Si Si O O Si O O Si O Hf Hf O O O O O O O O O O O O Hf O O Hf Hf O O O Hf Hf O O Hf O Hf Hf O Hf Hf Hf Hf O O Hf O Hf O O O O O O O O O O Hf O O O O Hf Hf Hf Hf O O O O Hf O Hf O O Hf O O O O W O O O O O Sn O Sn Sn O Sn O O O O O Sn O O O O W Sn", "tags": "01001111001000010100011011110001001000001110110010001011111100011010110121211222221112211222122211121112112111222212111121112122211212222221211111111111111111111111111111", "positions_angstrom": [[7.958, 3.794, 7.852], [6.256, 8.403, 10.236], [5.118, 6.359, 5.552], [9.864, 5.05, 6.301], [2.889, 9.654, 9.806], [0.73, 2.808, 9.888], [2.906, 4.463, 11.306], [7.588, 0.54, 10.131], [9.252, 0.925, 8.004], [0.346, 1.408, 5.871], [4.403, 4.374, 11.827], [6.62, 9.999, 7.866], [1.799, 3.466, 8.815], [5.679, 4.941, 7.641], [5.818, 0.955, 5.693], [7.952, 6.98, 14.156], [1.825, 1.175, 6.548], [7.047, 7.309, 11.162], [1.164, 7.209, 6.759], [4.845, 2.131, 6.244], [5.746, 4.946, 6.008], [6.302, 3.702, 9.959], [6.616, 3.596, 12.707], [1.703, 10.051, 6.554], [0.793, 1.314, 10.555], [6.243, 5.943, 11.311], [5.842, 8.036, 15.901], [4.794, 6.912, 15.503], [5.318, 7.782, 7.882], [0.31, 5.913, 7.333], [3.46, 8.271, 6.207], [2.18, 3.472, 12.366], [8.858, 8.914, 9.033], [5.643, 9.071, 8.815], [2.862, 8.566, 11.022], [2.117, 8.838, 8.632], [7.311, 4.863, 5.544], [4.976, 3.59, 5.492], [1.847, 2.175, 7.836], [2.095, 8.552, 7.034], [9.578, 7.578, 9.598], [9.584, 6.72, 14.452], [10.407, 4.093, 13.261], [9.296, 1.217, 6.374], [7.564, 5.401, 14.49], [3.019, 3.917, 9.759], [4.357, 10.012, 9.133], [9.771, 6.56, 8.358], [8.483, 6.917, 10.581], [6.4, 3.652, 8.325], [5.002, 7.804, 6.282], [8.697, 2.614, 5.798], [0.439, 7.676, 10.463], [8.28, 0.032, 5.825], [10.238, 0.188, 10.166], [7.416, 7.652, 12.799], [2.282, 5.954, 11.303], [8.858, 0.042, 9.324], [6.17, 0.435, 15.939], [1.265, 7.756, 12.971], [6.719, 10.214, 6.229], [3.318, 1.574, 5.97], [5.481, 2.404, 7.754], [7.795, 0.348, 16.207], [0.883, 2.807, 13.056], [8.514, 4.124, 6.356], [2.234, 0.573, 10.261], [6.064, 8.851, 5.604], [5.952, 4.353, 11.413], [0.031, 9.829, 14.895], [1.253, 4.799, 8.066], [1.709, 7.48, 11.458], [6.24, 2.498, 22.684], [8.777, 9.598, 20.407], [7.704, 2.495, 24.077], [2.36, 9.084, 15.42], [0.014, 2.748, 19.014], [0.986, 5.998, 22.688], [0.987, 9.502, 22.684], [0.989, 2.501, 22.694], [8.962, 9.511, 22.487], [3.751, 7.752, 24.443], [5.101, 2.688, 18.846], [10.295, 0.95, 17.175], [4.93, 9.428, 19.439], [6.557, 4.244, 24.506], [3.714, 9.512, 22.488], [6.15, 0.755, 19.315], [2.541, 3.908, 17.093], [3.749, 4.25, 24.454], [5.127, 7.746, 22.978], [7.709, 5.995, 24.076], [7.624, 4.138, 20.148], [1.312, 7.751, 24.496], [8.965, 2.499, 22.495], [5.121, 0.748, 22.976], [3.477, 5.67, 16.475], [9.804, 9.332, 18.666], [1.022, 2.011, 14.488], [10.371, 0.751, 22.979], [4.803, 0.929, 20.83], [9.509, 9.678, 16.617], [3.197, 9.635, 20.442], [6.562, 7.746, 24.502], [3.465, 5.894, 20.17], [3.998, 2.382, 16.901], [7.709, 9.5, 24.073], [3.542, 2.576, 20.353], [10.13, 0.713, 20.67], [1.857, 9.612, 18.845], [2.459, 5.998, 24.073], [6.236, 9.497, 22.688], [2.458, 2.499, 24.082], [8.996, 4.25, 24.45], [2.234, 0.907, 20.728], [1.305, 0.748, 24.506], [4.661, 4.074, 15.731], [4.594, 5.554, 18.42], [2.188, 6.276, 18.261], [9.953, 4.297, 20.947], [8.996, 0.748, 24.452], [10.141, 7.784, 20.739], [4.746, 4.308, 20.83], [8.83, 5.943, 20.389], [6.554, 0.748, 24.502], [2.432, 7.708, 20.402], [3.747, 0.751, 24.45], [1.308, 4.252, 24.508], [10.374, 7.751, 22.974], [8.913, 2.523, 20.403], [0.794, 7.79, 18.903], [10.373, 4.248, 22.982], [7.188, 6.284, 18.952], [8.964, 6.001, 22.49], [9.001, 7.752, 24.444], [3.716, 5.996, 22.49], [2.458, 9.503, 24.072], [3.714, 2.503, 22.496], [5.121, 4.244, 22.982], [7.434, 7.845, 15.451], [6.238, 5.994, 22.691], [0.997, 4.446, 18.318], [5.084, 7.289, 20.628], [2.586, 0.142, 13.199], [7.068, 3.8, 17.003], [1.87, 6.02, 15.425], [6.263, 7.935, 19.337], [2.253, 4.225, 20.004], [7.934, 1.852, 18.658], [7.592, 7.867, 20.698], [5.699, 1.758, 15.139], [7.289, 9.512, 18.917], [0.976, 0.928, 19.002], [2.771, 1.824, 18.507], [0.979, 7.703, 14.892], [6.233, 4.41, 18.737], [8.366, 2.906, 14.978], [6.408, 3.615, 14.684], [3.045, 1.081, 15.842], [7.575, 0.78, 20.794], [5.431, 0.731, 17.364], [0.396, 1.621, 12.096], [10.057, 4.057, 16.712], [9.513, 4.637, 14.851], [5.853, 7.946, 17.533], [0.151, 7.968, 16.808], [5.567, 9.546, 15.378], [10.174, 5.962, 18.873], [1.863, 0.247, 14.715], [8.721, 2.435, 16.926]]}, "structure_after_r2SCAN": {"cell_angstrom": [10.5, 10.5, 30.0], "elements": "O O O O Si O Si O O O O O Si O O Si Si Si O Si Si O O O Si O Si O O Si O O O Si O O O O O Si Si O O Si O O O O O Si Si O O O O O O Si Si O Si O O O Si Si O O Si O O Si O Hf Hf O O O O O O O O O O O O Hf O O Hf Hf O O O Hf Hf O O Hf O Hf Hf O Hf Hf Hf Hf O O Hf O Hf O O O O O O O O O O Hf O O O O Hf Hf Hf Hf O O O O Hf O Hf O O Hf O O O O W O O O O O Sn O Sn Sn O Sn O O O O O Sn O O O O W Sn", "tags": "01001111001000010100011011110001001000001110110010001011111100011010110121211222221112211222122211121112112111222212111121112122211212222221211111111111111111111111111111", "positions_angstrom": [[7.958, 3.794, 7.852], [6.264, 8.477, 10.214], [5.118, 6.359, 5.552], [9.864, 5.05, 6.301], [2.896, 9.685, 9.773], [0.727, 2.826, 9.884], [2.966, 4.524, 11.265], [7.596, 0.575, 10.146], [9.252, 0.925, 8.004], [0.346, 1.408, 5.871], [4.453, 4.421, 11.822], [6.62, 9.999, 7.866], [1.799, 3.466, 8.815], [5.679, 4.941, 7.641], [5.818, 0.955, 5.693], [7.971, 7.326, 14.037], [1.825, 1.175, 6.548], [7.059, 7.412, 11.112], [1.164, 7.209, 6.759], [4.845, 2.131, 6.244], [5.746, 4.946, 6.008], [6.314, 3.761, 9.945], [6.772, 3.83, 12.612], [1.703, 10.051, 6.554], [0.772, 1.316, 10.516], [6.21, 6.076, 11.272], [5.851, 8.475, 15.632], [4.861, 7.313, 15.179], [5.318, 7.782, 7.882], [0.31, 5.913, 7.333], [3.46, 8.271, 6.207], [2.218, 3.544, 12.317], [8.858, 8.914, 9.033], [5.643, 9.071, 8.815], [2.926, 8.598, 10.982], [2.117, 8.838, 8.632], [7.311, 4.863, 5.544], [4.976, 3.59, 5.492], [1.847, 2.175, 7.836], [2.095, 8.552, 7.034], [9.585, 7.59, 9.582], [9.606, 7.061, 14.256], [10.39, 4.303, 12.952], [9.296, 1.217, 6.374], [7.606, 5.758, 14.379], [3.032, 3.944, 9.74], [4.357, 10.012, 9.133], [9.771, 6.56, 8.358], [8.511, 6.954, 10.619], [6.4, 3.652, 8.325], [5.002, 7.804, 6.282], [8.697, 2.614, 5.798], [0.471, 7.671, 10.413], [8.28, 0.032, 5.825], [10.228, 0.183, 10.164], [7.36, 7.922, 12.697], [2.341, 6.012, 11.312], [8.827, 0.056, 9.326], [6.181, 0.84, 15.678], [1.304, 7.944, 12.858], [6.719, 10.214, 6.229], [3.318, 1.574, 5.97], [5.481, 2.404, 7.754], [7.801, 0.768, 15.942], [0.839, 2.971, 12.892], [8.514, 4.124, 6.356], [2.222, 0.591, 10.24], [6.064, 8.851, 5.604], [5.987, 4.481, 11.343], [0.043, 10.15, 14.673], [1.253, 4.799, 8.066], [1.756, 7.534, 11.377], [6.21, 3.008, 22.368], [8.748, 10.076, 20.093], [7.675, 3.006, 23.761], [2.371, 9.426, 15.293], [0.033, 3.249, 18.69], [0.957, 6.509, 22.371], [0.957, 10.013, 22.368], [0.96, 3.012, 22.378], [8.933, 10.022, 22.17], [3.721, 8.262, 24.127], [5.136, 3.178, 18.536], [10.315, 1.331, 16.921], [4.922, 9.937, 19.207], [6.527, 4.754, 24.19], [3.684, 10.023, 22.171], [6.149, 1.233, 19.033], [2.608, 4.338, 16.833], [3.719, 4.76, 24.138], [5.097, 8.257, 22.661], [7.68, 6.506, 23.76], [7.621, 4.612, 19.811], [1.282, 8.261, 24.18], [8.935, 3.01, 22.178], [5.091, 1.259, 22.66], [3.543, 6.1, 16.195], [9.762, 9.73, 18.383], [0.955, 2.296, 14.393], [10.341, 1.262, 22.663], [4.793, 1.451, 20.538], [9.472, 10.064, 16.355], [3.174, 10.143, 20.133], [6.532, 8.257, 24.186], [3.453, 6.384, 19.852], [4.042, 2.803, 16.604], [7.68, 10.01, 23.757], [3.542, 3.082, 20.04], [10.12, 1.2, 20.342], [1.813, 10.109, 18.561], [2.429, 6.509, 23.757], [6.207, 10.008, 22.371], [2.428, 3.01, 23.765], [8.967, 4.761, 24.134], [2.214, 1.427, 20.449], [1.275, 1.259, 24.189], [4.71, 4.51, 15.497], [4.609, 6.016, 18.116], [2.227, 6.757, 17.997], [9.937, 4.789, 20.64], [8.966, 1.258, 24.135], [10.144, 8.267, 20.461], [4.732, 4.807, 20.529], [8.818, 6.438, 20.058], [6.524, 1.259, 24.186], [2.428, 8.214, 20.109], [3.717, 1.262, 24.134], [1.279, 4.763, 24.192], [10.344, 8.262, 22.658], [8.921, 3.019, 20.084], [0.793, 8.26, 18.633], [10.343, 4.758, 22.666], [7.208, 6.767, 18.622], [8.934, 6.512, 22.174], [8.971, 8.263, 24.127], [3.687, 6.506, 22.174], [2.428, 10.013, 23.755], [3.684, 3.014, 22.179], [5.092, 4.755, 22.665], [7.485, 8.254, 15.307], [6.208, 6.505, 22.375], [1.026, 4.952, 17.957], [5.054, 7.769, 20.339], [2.64, 0.454, 13.054], [7.125, 4.218, 16.709], [1.829, 6.366, 15.292], [6.237, 8.413, 19.054], [2.25, 4.707, 19.682], [7.982, 2.286, 18.36], [7.606, 8.332, 20.402], [5.676, 2.188, 14.942], [7.269, 9.987, 18.604], [0.998, 1.441, 18.706], [2.821, 2.251, 18.23], [0.977, 8.065, 14.732], [6.262, 4.9, 18.38], [8.441, 3.249, 14.738], [6.474, 4.003, 14.53], [3.071, 1.451, 15.631], [7.564, 1.268, 20.509], [5.439, 1.119, 17.105], [0.383, 1.685, 12.058], [10.103, 4.482, 16.414], [9.575, 4.98, 14.53], [5.738, 8.449, 17.254], [0.125, 8.356, 16.583], [5.603, 9.968, 15.057], [10.19, 6.438, 18.584], [1.884, 0.579, 14.55], [8.809, 2.831, 16.649]]}, "run_times": ["melt and quench of 2 cells with the learned potential PET-MAD, 64 runs (170 atoms): 2,104 to 5,144 s each on 4 vCPUs (AMD EPYC, Intel Xeon).", "r²SCAN relaxation, 128 runs (170 atoms): 124 to 938 s each on 16 vCPUs (AMD EPYC, Intel Xeon).", "HSE06 single point, 3 runs (170 atoms): 432 to 1,078 s each on 16 vCPUs (AMD EPYC, Intel Xeon)."]}